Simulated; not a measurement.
{"formula": "NiPtO4", "space_group": "Cmmm", "property": "plasma frequency and Fermi velocity", "method": {"name": "r²SCAN+U (U = 2.4 eV on Ni)", "program": "The DFT code and BoltzTraP2 26.3.1", "known_error": "In our tests on 28 metals, its plasma frequencies missed the measured ones by 13% in the median and were mostly too high, most of all in the magnets Fe and FeSn, at 1.7 and 2.6 times the measured."}, "notes": ["BoltzTraP2 interpolated the bands from 576 irreducible k-points. The sums over the Fermi surface are at 300 K, without spin–orbit coupling. The plasma frequency is Drude's, unscreened. All electrons are taken to have one mean free path λ, which isn't calculated. Correlations that make electrons heavier are left out.", "These figures depend on the U, and this method can leave a real Mott insulator metallic.", "These are the figures of the magnetic order that is given, and can change much with that order.", "The remaining notes are on the crystal's structure and ground state.", "The magnetic orders were compared without spin–orbit coupling, which is strong on Pt, and can change which is lowest.", "r²SCAN+U can choose the wrong magnetic order, or give one to a crystal that really has none."], "caution": "Some of these results are doubtful; see the notes after them.", "structure": {"cell": {"a": 6.255, "b": 6.547, "c": 3.062}, "sites": [["Ni", "2a", 0, 0, 0], ["Pt", "2c", 0.5, 0, 0.5], ["O", "4h", 0.1945, 0, 0.5], ["O", "4i", 0, 0.31, 0]], "relaxed_in": "r²SCAN+U (U = 2.4 eV on Ni)", "starting_structure": "a calculated one from the Open Quantum Materials Database"}, "values": {"plasma_frequency_eV": 0.47, "rms_fermi_velocity_1e5_m_per_s": 1.02, "resistivity_times_mean_free_path_1e-16_ohm_m2": 253, "lowest_plasma_frequency_eV": 0.23, "highest_plasma_frequency_eV": 0.7, "resistivity_times_mean_free_path_along_best_axis_1e-16_ohm_m2": 127, "resistivity_times_mean_free_path_along_worst_axis_1e-16_ohm_m2": 779}, "ground_state": {"method": "r²SCAN+U", "program": "dft", "energy_above_hull_meV_per_atom": 41, "magnetic_order": "antiferromagnetic", "kind_of_order_is_decided_in_this_method": false}, "notes_on_the_results": {"notes": ["The plasma frequency is 0.70 eV along c, 0.34 along b and 0.23 along a, with a root mean square of 0.47. On their own k-mesh, these sums have 0.086 states per eV and atom at the Fermi level.", "The resistivity times λ is 127 × 10⁻¹⁶ Ω m² along c, 372 along b and 779 along a, with a harmonic mean of 253.", "In this method it has few carriers, whose number rests on a slight overlap of the bands, so these figures are only rough.", "The remaining notes are on the crystal's structure and ground state.", "The crystal's relaxation began in space group P2/m with 6 atoms in the primitive cell, and ended within 0.03 Å of the higher symmetry of space group Cmmm.", "The magnetic order is undecided, since the lowest states are too close to rank with confidence.", "In its magnetic order, a distortion shifts atoms by up to 0.04 Å, which is averaged out in the structure that is given.", "The crystal comes out as a metal with its U, which suits insulators: a U favours moments, and an order of charges or orbitals that would open a gap can be missed.", "Spin–orbit coupling takes the ground state's density of states at the Fermi level from 0.11 to 0.14 per eV per atom."]}, "run_times": {"this_property": ["r²SCAN+U single point with band energies, 6 runs (24 atoms, 360 k-points, spin-polarised): from 55 s (bands at 85 k-points) to 96 s (bands at 320 k-points) on 16 vCPUs (AMD EPYC), summing to 7.3 min.", "BoltzTraP2, band interpolation and Boltzmann transport, 3 runs (24 atoms): from 4 s (18 bands, 85 irreducible k-points) to 9 s (20 bands, 576 irreducible k-points) on 4 vCPUs (AMD EPYC), summing to 17 s.", "Together these used 2.0 vCPU-hours."]}}